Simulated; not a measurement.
{"formula": "Sc3IrO6", "space_group": "R-3", "property": "electronic permittivity and Born charges", "method": {"name": "HSE06 perturbation theory, with the ions held, on the structure from r²SCAN", "program": "dft", "known_error": "In our tests of HSE06 on 19 crystals without moments, the electronic permittivity was typically 2% from the measured one, and at worst 35% too low."}, "notes": ["The indices and the reflectance, at normal incidence, hold well below the gap and above the vibrations, and the polarisability is by Clausius and Mossotti's relation. A single permittivity is a mean over directions, and the single index and the reflectance follow from the mean electronic permittivity. The principal indices are listed lowest first, and the birefringence is their spread.", "Tensors have x along a and y in the plane of a and b, and a Born tensor is that of the atom at its site's listed position, with a row for each direction of the field. An element's sites are numbered in the structure's order.", "The structure's stability wasn't tested in HSE06.", "The values leave out spin–orbit coupling.", "The remaining notes are on the crystal's structure and ground state.", "In our tests on compounds of Rh, Ir, Pd, Pt or Au with oxygen or a halogen, the gap in r²SCAN was typically 30 to 50% narrower than HSE06's, which may itself be too wide.", "With spin–orbit coupling a gap in r²SCAN is usually too narrow, so it needn't be nearer the real one than the gap without."], "structure": {"cell": {"a": 8.851, "c": 10.367}, "sites": [["Sc", "18f", 0.0425, 0.2665, 0.2057], ["Ir", "3a", 0, 0, 0], ["Ir", "3b", 0, 0, 0.5], ["O", "18f", 0.0212, 0.2148, 0.4011], ["O", "18f", 0.0275, 0.1861, 0.8694]], "relaxed_in": "r²SCAN", "starting_structure": "a calculated one from the Alexandria database"}, "values": {"electronic_permittivity": 4.49, "refractive_index": 2.12, "principal_refractive_indices": [2.112, 2.124, 2.124], "birefringence": 0.012, "reflectance_below_the_gap": 0.129, "electronic_polarisability_Å3_per_formula_unit": 15.1, "electronic_permittivity_tensor": [[4.51, 0, 0], [0, 4.51, 0], [0, 0, 4.46]], "born_charges_e": [{"site": "Sc", "mean": 3.86, "tensor": [[3.91, -0.03, 0.04], [0.01, 3.9, -0.06], [-0.27, 0.05, 3.76]]}, {"site": "Ir1", "mean": 1.72, "tensor": [[1.31, 0.01, 0], [-0.01, 1.31, 0], [0, 0, 2.55]]}, {"site": "Ir2", "mean": 1.93, "tensor": [[2.3, 0.14, 0], [-0.14, 2.3, 0], [0, 0, 1.17]]}, {"site": "O1", "mean": -2.25, "tensor": [[-1.8, 0.15, -0.11], [0.19, -2.28, 0.62], [0.05, 0.42, -2.66]]}, {"site": "O2", "mean": -2.22, "tensor": [[-2.26, 0.18, -0.27], [0.16, -2.67, 0.46], [-0.27, 0.61, -1.72]]}]}, "ground_state": {"method": "r²SCAN", "program": "dft", "energy_above_hull_meV_per_atom": 74, "magnetic_order": "none"}, "run_times": {"this_property": ["HSE06 single point (20 atoms, 3×3×3 k-mesh): 17 s on 16 vCPUs (AMD EPYC).", "HSE06 DFPT permittivity and Born charges with their ground state (20 atoms, 3×3×3 k-mesh): 5.6 min on 16 vCPUs (AMD EPYC).", "Together these used 94 vCPU-minutes."]}}